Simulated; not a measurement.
{"formula": "CaY2Zn3", "space_group": "P4/mmm", "property": "Bader charges", "method": {"name": "r²SCAN, with Bader's analysis of the density", "program": "our DFT code", "known_error": "In our tests on over 100 crystals, our DFT code's and VASP's mean charges of an element differed by 0.01 e in the median, and by about 0.3 e at most, in perchlorates, where our DFT code's match a calculation with all the electrons."}, "notes": ["A Bader charge is not an oxidation state: in a salt it's usually smaller, and in an alloy it also counts how the atoms share the space.", "Our own script averages the atoms' charges, and gives any maximum of the density on a bond between two like atoms of a non-metal or metalloid to those atoms.", "Electrons between the atoms, as in an electride, count as an atom's unless the density has a maximum there."], "values": {"mean_charges_e": {"Ca": 1.3, "Y": 1.48, "Zn": -1.42}, "mean_basin_volumes_Å3": {"Ca": 15.4, "Y": 17.7, "Zn": 29.5}}, "structure": {"cell": {"a": 3.591, "c": 10.79}, "sites": [["Ca", "1a", 0, 0, 0], ["Y", "2g", 0, 0, 0.3365], ["Zn", "1d", 0.5, 0.5, 0.5], ["Zn", "2h", 0.5, 0.5, 0.1805]], "relaxed_in": "r²SCAN", "starting_structure": "a calculated one from the Alexandria database"}, "ground_state": {"method": "r²SCAN", "program": "our DFT code", "energy_above_hull_meV_per_atom": 12, "magnetic_order": "none"}, "run_times": {"this_property": ["Our DFT code, r²SCAN single point with Bader charges (6 atoms, 588 k-points): 13 s on 4 vCPUs (AMD EPYC)."]}}